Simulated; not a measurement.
{"formula": "NiRh3", "space_group": "Pmmm", "property": "magnetic ground state among collinear orders", "method": {"name": "r²SCAN", "program": "dft", "known_error": "On metals of V to Ni other than oxides and halides in our tests, it told rightly whether a magnet has a net moment or is an antiferromagnet in 82 of 96, made strong magnets' net moments 14% too large on average, and gave moments to 13 of 22 that have no magnetic order. Its competing phases and elements may have used any of our builds. Put on one zero, their energies agreed within 0.13 meV per atom in nine of ten, but about one magnetic run in fifty ended in another state."}, "notes": ["The moments are spins alone, and a site's is that within a sphere whose radius is about 0.4 of its atom's shortest bond.", "A label such as Rh1 counts that element's sites, in the structure's order.", "Moments that are too large can reverse the polarisation's sign, as they do in iron.", "In our tests r²SCAN made most magnetic metals' net moments too large, a few by over half. A weak moment can be several times too large, and even a large one may not be real."], "caution": "Some of these results are doubtful; see the notes after them.", "structure": {"cell": {"a": 2.666, "b": 3.715, "c": 5.28}, "sites": [["Ni", "1a", 0, 0, 0], ["Rh", "1c", 0, 0, 0.5], ["Rh", "2t", 0.5, 0.5, 0.2439]], "relaxed_in": "r²SCAN", "starting_structure": "a calculated one from the Alexandria database"}, "values": {"magnetic_order": "ferromagnetic", "kind_of_order_is_decided_in_this_method": true, "net_moment_μB_per_formula_unit": 1.65, "magnetisation_T": 0.37, "site_moments_μB": {"Ni": 0.87, "Rh1": 0.24, "Rh2": 0.31}, "spin_polarisation_at_fermi_level_percent": -4, "list_of_orders": [{"order": "parallel spins", "energy_meV_per_magnetic_atom": 0}, {"order": "spins opposed in none of the Ni–Ni pairs at 2.67 Å, all of the Rh2–Rh2 pairs at 2.71 Å and none of the Ni–Ni pairs at 3.72 Å (0.4 μB on only 2/3 of the Rh)", "energy_meV_per_magnetic_atom": 12.4}, {"order": "spins opposed in all of the Ni–Ni pairs at 2.67 Å and all at 3.72 Å (no moment on Rh)", "energy_meV_per_magnetic_atom": 22}]}, "ground_state": {"method": "r²SCAN", "program": "dft", "energy_above_hull_meV_per_atom": 36}, "notes_on_the_results": {"notes": ["By their coarse meshes of k-points, the list's energies can be several meV off.", "The polarisation is averaged over about 0.1 eV, and is negative since it favours the minority spin.", "Another structure of this formula, one built by analogy with a form of NiIr₃, in space group I4/mmm, lies 19 meV per atom below the crystal.", "This is the lowest state found from 18 collinear starts. The list's distances and energies, per Ni, are from rougher runs with fewer k-points, on the structure relaxed from parallel spins. With the two compared states relaxed and with the full k-points, the best other state lies 8.5 meV per Ni higher. The list leaves out further states, from +26 up."]}}